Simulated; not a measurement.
{"formula": "Ti2GeC", "space_group": "P6_3/mmc", "property": "the elastic constants, and the bulk, shear and Young's moduli, in a hybrid", "method": {"name": "small strains in a hybrid, starting from the crystal as relaxed in B3LYP", "program": "dft", "run_in": "B3LYP", "as_run": ["The DFT code strained the relaxed crystal in B3LYP. Its stresses are corrected for a coarse k-mesh by runs of r²SCAN. r²SCAN has next to no gap there, so a second coarse mesh checks that correction. With unscreened exchange a metal's shear constants may be further off."], "in_general": "The crystal is strained slightly along each independent direction, in the hybrid that relaxed it and its own magnetic order. Each cell's atoms are relaxed on a coarse k-mesh, and r²SCAN's change of stress on a fine one corrects for that, except in a magnetic or correlated insulator, or where a strain nearly closes r²SCAN's gap. The moduli are Hill's means at 0 K. The DFT code relaxes the crystal and each strained cell's atoms, and gives the stresses. Our own scripts combine them and fit the constants.", "caveats": ["Those differ slightly, which adds to the error of any difference between the runs, and can by itself fail a check."]}, "caution": "Some of these results are doubtful; see the notes after them.", "structure": {"cell": {"a": 3.105, "c": 12.994}, "sites": [["Ti", "4f", "1/3", "2/3", 0.588], ["Ge", "2c", "1/3", "2/3", 0.25], ["C", "2a", 0, 0, 0]], "relaxed_in": "B3LYP", "starting_structure": "a calculated one from the Materials Project"}, "values": {"bulk_modulus_in_GPa": 154, "shear_modulus_in_GPa": 100, "Young's_modulus_in_GPa": 247}, "notes_on_the_results": {"notes": ["The DFT code strained the relaxed crystal in B3LYP. Its stresses are corrected for a coarse k-mesh by runs of r²SCAN. r²SCAN has next to no gap there, so a second coarse mesh checks that correction. With unscreened exchange a metal's shear constants may be further off.", "Elastic constants in GPa (atoms relaxed under strains of about 2%, x along a and y in the plane of a and b): C₁₁ = 278, C₁₂ = 89.9, C₁₃ = 91.6, C₃₃ = 285, C₄₄ = 110.", "A polycrystal, by Hill's mean: bulk modulus 154 GPa, shear modulus 100 GPa, Young's modulus 247 GPa, Poisson's ratio 0.23.", "With 243 k-points on the coarse mesh in place of 128, the bulk and shear moduli are 154 and 103 GPa, and single strains' stiffnesses move by up to 5%.", "Held at B3LYP's lattice and not its own, and with its atoms relaxed, r²SCAN gives a bulk modulus of 152 GPa and a shear modulus of 109 GPa."], "on_the_method": {"caveats": ["With 243 k-points on the coarse mesh in place of 128, the bulk and shear moduli are 154 and 103 GPa, and single strains' stiffnesses move by up to 5%."]}}, "run_times": {"this_calculation": ["r²SCAN relaxation in a fixed cell for the elastic constants, 5 runs (8 atoms, 2,904 k-points): from 14 s (3 steps) to 3.6 min (4 steps) on 16 vCPUs, summing to 6.7 min.", "B3LYP relaxation in a fixed cell for the elastic constants, 4 runs (8 atoms, 128 k-points): from 44 s (4 steps) to 2.6 min (5 steps) on 16 vCPUs (AMD EPYC), summing to 6.0 min.", "r²SCAN single point for the elastic constants, 8 runs (8 atoms): from 5 s (128 k-points) to 13 s (243 k-points) on 4 vCPUs (AMD EPYC), summing to 66 s.", "r²SCAN single point for the elastic constants, 2 runs (8 atoms, 2,904 k-points): 19 s each on 4 vCPUs (AMD EPYC).", "r²SCAN single point for the elastic constants, 2 runs (8 atoms, 2,904 k-points): 28 to 36 s each on 16 vCPUs (Intel Xeon).", "B3LYP single point for the elastic constants, 4 runs (8 atoms, 243 k-points): 37 to 72 s each on 16 vCPUs, summing to 3.8 min.", "Together these used 4.8 vCPU-hours."]}}